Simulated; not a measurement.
{"material": "amorphous Ge₈₉Ti₁₁ oxide", "nominal_atomic_percent": {"Ge": 29.67, "O": 66.67, "Ti": 3.67}, "how_its_cells_were_made": "The learned potential PET-MAD-S 1.6 cooled 6 melts of about 100 atoms (starting temperature 3200 to 3900 K) at 70 to 85 K/ps, with its pressure corrected to DFT's, to 45% of their starting temperature, and then to 300 K in a few ps. VASP, in r²SCAN+rVV10 without spin, then relaxed each glass's atoms and volume at 0 K. Springs kept the hot anions from pairing. So fast a quench leaves more disorder than a real glass has, and the composition may really crystallise or unmix.", "cell": "Number 6 of 6. One cell's values scatter about the glass's.", "atoms_in_the_cell": {"Ge": 29, "O": 66, "Ti": 4}, "structure": {"method": "A learned potential's quench, last relaxed in r²SCAN+rVV10 by our DFT code.", "cubic_cell_side_angstrom": 11.731, "positions_angstrom": {"Ge": [[8.58, 6.94, 4.04], [10.03, 1.99, 2.5], [0.95, 3.31, 6.24], [5.21, 9.31, 6.77], [11.51, 1.91, 11.48], [10.12, 6.08, 8.24], [4.2, 6.18, 6.3], [4.01, 2.18, 1.55], [10.42, 10.91, 3.53], [2.16, 11.57, 0.16], [3.65, 7.33, 8.72], [4.74, 3.15, 10.48], [5.67, 4.16, 4.6], [8.01, 8.05, 6.93], [11.06, 3.29, 8.78], [9.8, 6.51, 11.27], [4.18, 9.48, 11.05], [7.0, 4.83, 11.6], [4.4, 8.58, 2.34], [6.07, 11.71, 7.83], [6.2, 0.28, 10.74], [3.22, 2.02, 4.49], [7.13, 2.02, 1.54], [10.15, 8.68, 1.62], [1.14, 9.53, 2.53], [5.89, 6.26, 2.44], [4.95, 11.03, 4.13], [11.34, 6.03, 5.39], [8.62, 10.77, 6.17]], "O": [[4.87, 9.54, 5.08], [2.49, 8.56, 3.09], [0.6, 4.29, 9.46], [3.53, 0.85, 0.54], [4.55, 8.42, 9.69], [4.35, 3.46, 0.43], [10.56, 2.22, 10.05], [8.4, 5.56, 10.86], [4.66, 10.64, 7.82], [2.87, 2.48, 2.82], [6.0, 1.48, 6.97], [3.83, 8.49, 0.67], [9.37, 8.08, 0.19], [10.74, 0.89, 3.66], [7.77, 7.98, 5.2], [4.2, 5.74, 8.02], [1.59, 10.98, 1.69], [8.55, 6.7, 7.82], [0.91, 0.67, 11.03], [5.56, 1.76, 2.28], [0.66, 3.26, 0.46], [8.31, 1.73, 2.79], [6.16, 4.13, 10.22], [5.34, 4.58, 2.96], [10.63, 6.77, 9.76], [9.78, 4.37, 8.31], [9.18, 10.34, 4.6], [8.66, 0.78, 6.22], [11.65, 2.45, 7.37], [7.49, 5.89, 3.22], [0.62, 7.07, 4.44], [4.07, 6.82, 2.83], [4.58, 10.35, 2.58], [9.86, 10.38, 1.94], [6.03, 6.0, 0.69], [10.68, 3.59, 2.65], [6.35, 8.18, 7.48], [3.34, 3.61, 9.61], [0.19, 10.09, 3.89], [6.1, 8.06, 2.47], [3.85, 7.97, 6.98], [9.1, 9.44, 7.23], [7.07, 11.64, 9.25], [2.19, 6.67, 9.32], [6.85, 10.62, 6.59], [9.7, 7.79, 3.04], [11.42, 6.44, 7.11], [5.57, 10.49, 11.29], [4.37, 3.11, 5.2], [3.63, 0.33, 4.63], [2.09, 4.28, 7.15], [2.74, 10.42, 10.71], [5.69, 5.62, 5.63], [10.32, 1.36, 0.89], [6.39, 0.27, 4.36], [5.08, 1.46, 10.07], [0.12, 4.37, 5.15], [2.95, 5.92, 5.16], [1.71, 2.06, 5.34], [7.28, 0.89, 0.2], [1.52, 5.37, 2.48], [0.17, 8.5, 1.48], [10.84, 5.71, 0.69], [7.1, 3.23, 4.96], [7.6, 3.59, 0.95], [9.64, 5.95, 5.02]], "Ti": [[2.23, 6.61, 3.59], [2.22, 4.8, 8.87], [0.12, 4.54, 1.62], [7.1, 1.51, 5.5]]}}, "density": {"method": "The volume that VASP's r²SCAN+rVV10 gave after the learned potential's quench.", "known_error": "It was 4% from the measured density (root mean square) in 45 oxide glasses and dense films.", "g_per_cm3": 3.45}, "thermal_conductivity": {"method": "Calculated by the harmonic theory of Allen and Feldman, in r²SCAN+rVV10 without spin, by our plane-wave PAW DFT code. That relaxed the cell's atoms again at its volume, to 0.003 eV/Å, and found its force constants by perturbation theory, at 500 eV and Γ. They were interpolated to 4×4×4 wavevectors, with the long-ranged forces of the Born charges. A mode's diffusivity sums its couplings to the others by the heat flux, and we gave that sum's delta function a Gaussian's standard deviation of 1.1 meV, which is four spacings of the lower half of the modes. The modes have Bose–Einstein statistics, and the structure is frozen at every temperature. Anharmonicity, the long free paths of sound waves, any electrons' heat and a film's interfaces are left out.", "known_error": "It usually reads low, and it failed its check on films. For about 55 bulk oxide glasses at room temperature, it gave a median 0.8 of the measured value, and 0.65 to 1.1 for eight in ten. About a quarter of those were measured as diffusivities, which we multiplied by our own heat capacities. For 19 oxide and nitride films the median was 0.8 too, but that range was 0.5 to 1.6, and it predicted the changes between one laboratory's films no better than assuming none. In–Zn and In–Ga–Zn oxides read 0.45 to 0.75, and no oxide of Hf or Zr could be checked. Other temperatures are nearly unchecked, and the cold values can be much lower still, as Si₃N₄'s was at 100 K.", "at_300_k_w_per_m_k": 0.533, "along_x_y_and_z_at_300_k_w_per_m_k": [0.48, 0.561, 0.558], "by_temperature_w_per_m_k": {"100 K": 0.329, "150 K": 0.416, "200 K": 0.469, "250 K": 0.506, "300 K": 0.533, "400 K": 0.57, "500 K": 0.592, "600 K": 0.606}}, "dielectric_response": {"method": "Perturbation theory in r²SCAN+rVV10 by our DFT code, on a shifted 2×2×2 mesh, with the ions' part from the harmonic modes at Γ. One soft mode can dominate that part in a cell.", "known_error": "These weren't themselves checked against measurements. In 356 oxide cells both constants were a median 2% above those of a method in VASP, whose static constant erred by about 25% against measured oxides. That one was 1.6 to 1.8 times too high for five of nine films with much La or Zr, and only 0.4 to 0.6 of the four highest measured constants, those of Nb₂O₅, SrTa₂O₆, LaLuO₃ and a bismuth borate.", "electronic_dielectric_constant": 2.7, "static_dielectric_constant": 5.87, "mean_born_charges_e": {"Ge": 3.31, "O": -1.7, "Ti": 4.02}}, "run_times": ["r²SCAN+rVV10 relaxation, perturbation theory with a field and Allen–Feldman sums in our DFT code (99 atoms): 718 s on 16 vCPUs (AMD EPYC)."]}